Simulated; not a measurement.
{"conductor": "RhAl (CsCl type)", "boundary": "Σ27 (552)[1-10] symmetric tilt boundary", "disorientation_deg": 31.6, "series": ["The resistance of grain boundaries in RhAl (CsCl type): symmetric tilt about [1-10]", "The resistance of the Σ27 (552)[1-10] symmetric tilt boundary in cubic conductors"], "method": "Landauer transmission at zero bias between two semi-infinite perfect crystals, from plane-wave PAW DFT in our DFT code, in r²SCAN, PBEsol and LAK (the meta-GGA of Lebeda, Aschebrock and Kümmel), all on one structure. The junction's potential comes from a slab of 238 atoms, with about 15 Å or more of each crystal, k-points that span 57 Å or more, Fermi–Dirac occupations at 300 K and no search for lower electronic states. Each crystal's potential comes from a bulk run of its own. The plane waves fade out smoothly around 450 eV in r²SCAN, 360 eV in PBEsol and 570 eV in LAK. The conductance per area, G, is averaged over the electrons' energies at 300 K, with the atoms at rest, and is summed over 505 inequivalent k-points in r²SCAN, which the program refined. With G₁ and G₂ the perfect crystals' ballistic conductances, the specific resistance is 1/G − (1/G₁ + 1/G₂)/2, a formula that takes the arriving electrons' directions to be randomised. 1 fΩ m² is 10⁻¹⁵ Ω m². In r²SCAN, PBEsol and LAK we left out the program's second self-consistent run, at 300 K and on refined k-points.", "structure_found_by": "The clean boundary is flat, ordered and at 0 K. 449 trials on interatomic potentials, ranked by the learned potential PET-MAD, proposed its forms, at the crystal's own composition. r²SCAN relaxed the best in a periodic bicrystal, whose boundaries are about 13 Å apart, and this is the lowest that ended soundly, or the simplest that ties with it. It was then set between two perfect crystals at r²SCAN's lattice, which were held at the offset of that bicrystal's grains, and r²SCAN relaxed the 19 Å between them again, in a slab with about 7 Å or more of each.", "tests": "On 15 ordered grain boundaries in 11 conductors, 25 Å of each crystal in the slab changed the resistance by at most 0.5%. Relaxing a region about 10 Å thicker around each of those boundaries changed its resistance by at most 2%. As a second code, SIESTA with TBtrans repeated 200 of our smaller ordered boundaries in PBEsol, on the same structures and by the same formula. Of those, 95 had a guest, and 183 were drawn at random. It gave no result on 2 more. Our DFT code's whole resistance differed from SIESTA's by a median 1.3%, and by at most 20%.", "lab_check": "We found no usable measurement of the resistance of a boundary or fault in such a compound. On elemental metals' clean boundaries this method missed its lab check, as in earlier studies, since real polycrystals resisted up to several times as much.", "results": {"r²SCAN": {"specific_resistance_fOhm_m2": 3.46, "conductance_per_fOhm_m2": 0.1709, "perfect_crystal's_ballistic_conductance_per_fOhm_m2": 0.419, "percent_of_channels_reflected": 59.2, "program's_estimate_of_the_k_sum's_error_in_the_conductance_percent": 0.7}, "PBEsol": {"specific_resistance_fOhm_m2": 3.37, "conductance_per_fOhm_m2": 0.1754, "perfect_crystal's_ballistic_conductance_per_fOhm_m2": 0.428, "percent_of_channels_reflected": 59.1, "program's_estimate_of_the_k_sum's_error_in_the_conductance_percent": 0.7}, "LAK": {"specific_resistance_fOhm_m2": 3.68, "conductance_per_fOhm_m2": 0.1625, "perfect_crystal's_ballistic_conductance_per_fOhm_m2": 0.405, "percent_of_channels_reflected": 59.8, "program's_estimate_of_the_k_sum's_error_in_the_conductance_percent": 0.6}}, "range_across_methods_as_percent_of_their_mean": 9.0, "resistivity_that_one_such_boundary_across_a_line_every_10_nm_would_add_uOhm_cm": {"r²SCAN": 34.6, "PBEsol": 33.7, "LAK": 36.8}, "copper_calculated_likewise": {"boundary": "Σ5 (210)[001] symmetric tilt boundary", "specific_resistance_fOhm_m2": {"r²SCAN": 0.142, "PBEsol": 0.14, "LAK": 0.146}, "this_boundary's_over_that": {"r²SCAN": 24, "PBEsol": 24, "LAK": 25}}, "the_boundary": {"about": "In r²SCAN, for the clean boundary in the periodic bicrystal. A bond joins unlike atoms within 3.22 Å. An atom is disturbed if its neighbours lie, as a root mean square, over a tenth of the shortest bond from their places in either grain.", "lattice_constants_A": [2.979, 2.979, 2.979], "energy_J_m2": 1.697, "excess_volume_A3_per_A2": 0.44, "repeat's_area_A2": 65.2, "the_boundary's_plane_is": "no mirror or glide plane", "disturbed_atoms_per_nm2": 35.3, "net_bonds_missing_per_nm2": 13.8, "shortest_distances_A": {"bicrystal": {"Al–Al": 2.65, "Al–Rh": 2.34, "Rh–Rh": 2.72}, "bulk": {"Al–Al": 2.98, "Al–Rh": 2.58, "Rh–Rh": 2.98}}}, "its_electrons": {"method": "r²SCAN", "percent_reflected_at_0.15_eV_below_the_Fermi_level_at_it_and_0.15_eV_above": [63, 59, 62], "least_and_most_Bader_charge_e": {"between_the_crystals": {"Al": [1.67, 2.16], "Rh": [-2.73, -1.4]}, "in_the_lower_crystal": {"Al": 2.15, "Rh": -2.14}}}, "structure": {"repeat_in_the_plane_A": [[4.2123, 0.0, 0.0], [0.0, 15.477, 0.0]], "lower_crystal": {"fills_the_heights_below_A": 3.794, "vectors_A": [[4.2123, 0.0, 0.0], [0.0, 15.477, 0.0], [-2.1061, 6.3054, 0.4053]], "atoms_A": [["Rh", 0.0, 10.02, 3.997], ["Al", 0.0, 9.16, 6.429]]}, "atoms_between_A": [["Al", 0.0, 2.284, 3.985], ["Rh", 0.0, 10.02, 3.998], ["Al", 2.106, 8.589, 4.401], ["Rh", 2.106, 0.85, 4.392], ["Al", 0.0, 14.891, 4.798], ["Rh", 0.0, 7.158, 4.817], ["Al", 2.106, 5.728, 5.217], ["Rh", 2.106, 13.46, 5.212], ["Al", 0.0, 12.025, 5.62], ["Rh", 0.0, 4.293, 5.608], ["Al", 2.106, 2.862, 6.026], ["Rh", 2.106, 10.592, 6.018], ["Al", 0.0, 9.169, 6.426], ["Rh", 0.0, 1.425, 6.395], ["Al", 2.106, -0.004, 6.825], ["Rh", 2.106, 7.735, 6.845], ["Rh", 0.0, 14.036, 7.222], ["Al", 0.0, 6.293, 7.258], ["Rh", 2.106, 4.87, 7.63], ["Al", 2.106, 12.605, 7.663], ["Rh", 0.0, 11.161, 8.026], ["Al", 0.0, 3.431, 8.047], ["Rh", 2.106, 1.998, 8.414], ["Al", 2.106, 9.748, 8.489], ["Al", 0.0, 0.584, 8.815], ["Rh", 0.0, 8.32, 8.857], ["Rh", 2.106, 14.645, 9.243], ["Al", 2.106, 6.879, 9.324], ["Al", 0.0, 13.187, 9.651], ["Rh", 0.0, 5.419, 9.646], ["Rh", 2.106, 11.75, 10.015], ["Al", 2.106, 3.977, 10.121], ["Rh", 0.0, 2.561, 10.416], ["Al", 0.0, 10.301, 10.551], ["Rh", 2.106, 8.97, 10.983], ["Al", 2.106, 1.279, 11.024], ["Rh", 0.0, 15.276, 11.206], ["Al", 0.0, 7.533, 11.209], ["Rh", 2.106, 5.98, 11.618], ["Al", 2.106, 13.707, 11.655], ["Rh", 0.0, 12.261, 11.965], ["Al", 0.0, 4.41, 12.05], ["Al", 0.0, 1.799, 13.261], ["Al", 2.106, 11.14, 13.273], ["Rh", 0.0, 6.526, 13.322], ["Al", 0.0, 14.259, 13.335], ["Rh", 0.0, 9.568, 13.329], ["Al", 2.106, 7.972, 13.341], ["Rh", 2.106, 0.236, 13.349], ["Rh", 2.106, 3.207, 14.12], ["Rh", 0.0, 12.242, 14.696], ["Al", 0.0, 4.538, 14.7], ["Al", 2.106, 13.672, 15.016], ["Rh", 2.106, 6.038, 15.079], ["Al", 0.0, 7.561, 15.444], ["Rh", 0.0, 15.237, 15.478], ["Al", 2.106, 1.219, 15.685], ["Rh", 2.106, 8.974, 15.709], ["Al", 0.0, 10.312, 16.135], ["Rh", 0.0, 2.57, 16.209], ["Al", 2.106, 4.01, 16.566], ["Rh", 2.106, 11.754, 16.673], ["Al", 0.0, 13.182, 17.02], ["Rh", 0.0, 5.463, 17.067], ["Al", 2.106, 6.916, 17.375], ["Rh", 2.106, 14.651, 17.433], ["Rh", 0.0, 8.344, 17.827], ["Al", 0.0, 0.596, 17.847], ["Al", 2.106, 9.764, 18.199], ["Rh", 2.106, 2.02, 18.226], ["Al", 0.0, 3.451, 18.61], ["Rh", 0.0, 11.178, 18.661], ["Al", 2.106, 12.621, 19.019], ["Rh", 2.106, 4.887, 19.047], ["Rh", 0.0, 14.055, 19.451], ["Al", 0.0, 6.319, 19.441], ["Al", 2.106, 0.014, 19.844], ["Rh", 2.106, 7.756, 19.841], ["Al", 0.0, 9.189, 20.257], ["Rh", 0.0, 1.448, 20.261], ["Al", 2.106, 2.884, 20.646], ["Rh", 2.106, 10.615, 20.665], ["Al", 0.0, 12.049, 21.062], ["Rh", 0.0, 4.31, 21.064], ["Al", 2.106, 5.742, 21.464], ["Rh", 2.106, 13.483, 21.463], ["Al", 0.0, 14.914, 21.877], ["Rh", 0.0, 7.178, 21.868], ["Al", 2.106, 8.61, 22.279], ["Rh", 2.106, 0.873, 22.275]], "upper_crystal": {"fills_the_heights_above_A": 22.478, "vectors_A": [[-4.2123, 0.0, 0.0], [0.0, -15.477, 0.0], [2.1061, -6.3054, 0.4053]], "atoms_A": [["Rh", 0.0, 5.457, 17.006], ["Al", 0.0, 6.316, 19.438]]}}, "run_times": ["r²SCAN relaxation between two leads, in our DFT code (158 atoms): 117 s on 32 vCPUs (AMD EPYC).", "r²SCAN transmission in our DFT code (238 atoms): 4,633 s on 32 vCPUs (Intel Xeon).", "PBEsol transmission in our DFT code (238 atoms): 4,235 s on 32 vCPUs (Intel Xeon).", "LAK transmission in our DFT code, in which at least one calculation stopped for want of memory (238 atoms): 1,169 s on 32 vCPUs (AMD EPYC 9755).", "LAK transmission in our DFT code (238 atoms): 387 s on one H100."]}